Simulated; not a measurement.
{"formula": "LaTaO4", "space_group": "P2_1/c", "property": "refractive index and optical absorption", "method": {"name": "r²SCAN by independent particles, moved to HSE06's gap, without excitons, local fields, phonons or spin–orbit coupling", "program": "dft", "known_error": "In our tests on 54 crystals with direct gaps over 1.2 eV, it missed the refractive index measured below the gap by 3% on average, while Abbe numbers were about a quarter too high, and absorption near the edge was often only half the measured."}, "notes": ["r²SCAN misplaces the f levels of La, so the transitions from or to them are unreliable.", "The onsets share the error of HSE06's gap. In our tests on 35 oxides of early transition metals to which it gave over 4 eV, HSE06's gap was always wider than the measured one, mostly an edge of absorption, by 1.0 eV on average.", "The remaining notes are on the crystal's structure and ground state.", "In a wide-gap oxide of Ti, V, Nb, Ta, Mo or W, the gap in r²SCAN is typically 0 to 15% below the measured edge of absorption, by our tests."], "values": {"refractive_index_at_long_wavelengths": 2.09, "electronic_permittivity": 4.38, "refractive_index_at_589_nm": 2.14, "refractive_index_at_589_nm_by_polarisation": {"at 18° from a": 2.12, "at 29° from c": 2.14, "along b": 2.15}, "birefringence_at_long_wavelengths": 0.033, "birefringence_at_589_nm": 0.033, "abbe_number": 34, "onset_of_direct_absorption_at_1_per_μm_eV": 5.22, "onset_above_band_gap_eV": 0.16, "onset_of_direct_absorption_at_10_per_μm_eV": 5.51, "direct_absorption_at_589_nm_per_μm": 0, "efficiency_of_an_ideal_solar_cell_0.5_μm_thick_by_direct_absorption_percent": 0.0}, "structure": {"cell": {"a": 7.67, "b": 5.576, "c": 7.82, "beta": 101.42}, "sites": [["La", "4e", 0.1553, 0.2274, 0.4028], ["Ta", "4e", 0.3329, 0.7346, 0.1978], ["O", "4e", 0.1183, 0.5172, 0.1687], ["O", "4e", 0.165, -0.0099, 0.1368], ["O", "4e", 0.332, 0.6663, 0.948], ["O", "4e", 0.4473, 0.0833, 0.7894]], "relaxed_in": "r²SCAN", "starting_structure": "a measured one from the Crystallography Open Database"}, "measured": ["The measured electronic permittivity is 4.63, at room temperature, by infrared reflectivity, on a polycrystal (Dias et al., Journal of Alloys and Compounds, 2017)."], "ground_state": {"method": "r²SCAN", "program": "dft", "energy_above_hull_meV_per_atom": 0, "magnetic_order": "none"}, "notes_on_the_results": {"notes": ["Every transition is moved up by 1.08 eV, which makes the least direct gap 5.16 eV, as in HSE06. The band gap in HSE06 is 5.06 eV, and without phonons nothing is absorbed between the two.", "The transition across r²SCAN's least direct gap, at Γ, is weak: its Kane energy 2|p|²/m is 0.32 eV, as a mean over polarisations. That is summed over the 2 transitions within about 0.03 eV of the lowest. The first transition at that point whose mean Kane energy is 1 eV or more lies 0.66 eV higher.", "The polarisations' onsets lie close together: their spread, from where one reaches 1 per μm to where all do, is 0.08 eV.", "Up to 12 eV, the mean ε₂, smoothed, has peaks of 6.7 at 7.3 eV and 5.1 at 10.3 eV."]}, "run_times": {"this_property": ["HSE06 single point with band energies (24 atoms, 18 k-points, bands at 5 k-points): 1.7 min on 16 vCPUs (AMD EPYC).", "r²SCAN single point with independent-particle optics, 2 runs (24 atoms, 54 k-points): 25 s (1 k-point for the optics, 110 empty bands) and 12 min (139 empty bands) on 4 vCPUs (AMD EPYC).", "Together these used 78 vCPU-minutes."]}}